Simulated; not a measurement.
{"formula": "AgCu2TaSe4", "space_group": "P-42m", "property": "doping limits", "method": {"name": "r²SCAN+rVV10 supercells of the charged native defects, at one k-point, corrected for their size, and set against HSE06's band edges", "program": "VASP 6.6.1, with our DFT code for the band edges and the permittivity, and pydefect 0.10.1 for the correction", "known_error": "Where two crystals' limits differed by 0.75 eV or more, the one with the lower value had reached the higher measured carrier density in 26 of 26 p-type pairs, mostly against three oxides, and 36 of 47 n-type ones, and in wide gaps the limits can be too hopeful by 0.7 eV or more."}, "notes": ["The limits are from vacancies of Ag, Cu, Ta and Se; interstitial Ag, Cu, Ta and Se; the antisites Se on Ag, Se on Cu, Se on Ta, Ag on Se, Cu on Se, Ta on Se, Ta on Ag, Ta on Cu, Ag on Ta and Cu on Ta. Net charges are in brackets, with any spin. With its electrons paired, each is taken at its usual charges, or, if it has none, at growing charges of both signs, up to one that is too great for it, and beyond 4 only as far as its ions' full charges lead. Unpaired electrons are tried where one of those states has a level for them. A listed state needn't be the defect's stable one anywhere in the gap, and at a high charge may include carriers that the host traps beside it. The supercell has 48 atoms, and its images lie 10.0 Å apart. There, at one mean-value k-point, away from Γ, VASP relaxed 103 defect structures with PBEsol, and then, with r²SCAN+rVV10, each defect's best at each charge that it held. A relaxation stops, often at its first step in the second functional, once it is predicted to gain under 4 meV more in the first or 8 meV in the second, and that gain is counted. One that runs out of steps may have up to 50 meV left. The size correction (after Kumagai and Oba) uses a static permittivity of 6.1 to 6.7 by axis.", "A limit is the Fermi level at which the first of these native defects costs nothing, and says nothing of whether a dopant dissolves or is shallow.", "The remaining notes are on the crystal's structure and ground state.", "r²SCAN+rVV10 puts Cu's and Ag's filled d levels too high, so such a compound's gap is typically 0.6 to 1.1 eV too narrow, and can close."], "structure": {"cell": {"a": 5.651, "c": 6.056}, "sites": [["Ag", "1a", 0, 0, 0], ["Cu", "2f", 0.5, 0, 0.5], ["Ta", "1c", 0, 0, 0.5], ["Se", "4n", 0.2555, 0.2555, 0.2748]], "relaxed_in": "r²SCAN+rVV10", "starting_structure": "a calculated one, made by putting other elements into a structure from the Materials Project or the Crystallography Open Database and relaxing it with the learned potential PET-OMat"}, "values": {"host_band_gap_eV": 2.31, "p_type_limit_above_valence_band_eV": -0.07, "n_type_limit_below_conduction_band_eV": 0.92, "growth_for_these_limits": "the best for each doping", "are_only_lower_bounds": true}, "ground_state": {"method": "r²SCAN+rVV10", "program": "our DFT code", "energy_above_hull_meV_per_atom": 0, "magnetic_order": "none"}, "notes_on_the_results": {"notes": ["Aligned by the mean electrostatic potential, HSE06's valence-band top lies 0.43 eV below r²SCAN+rVV10's, and its conduction-band bottom 0.21 eV above r²SCAN+rVV10's, whose gap is 1.68 eV with the supercell's settings. These values leave out spin–orbit coupling, which narrows the ground state's gap by 0.03 eV. The chemical potentials are bounded by the crystal's competing phases, calculated in our DFT code with r²SCAN+rVV10 at 0 K. Any lower form of its own formula is ignored.", "p-type limit: −0.07 eV, counted from the valence-band top into the gap, and so inside the band. Only with the Fermi level there would interstitial Ag (+) cost nothing. By HSE06's edges that is too near the edge to tell whether p-type doping is hindered. This is in the growth that favours p-type doping most, with chemical potentials, counted from the elements at 0 K, of −0.16 eV for Ag, −0.47 eV for Cu, −2.92 eV for Ta and −0.05 eV for Se, in equilibrium with solid Ag₂Se from the Materials Project, solid CuTaSe₃ (structure by analogy), solid Cu₃TaSe₄ from the Materials Project and solid AgSe₂ (structure by analogy). The limit depends on how stable solid AgSe₂ really is, for which only a predicted structure was used.", "In that growth, with the Fermi level at the valence-band top, the formation energies, in the order in which the donors would pin it, are 0.07 eV for interstitial Ag (+), 0.64 eV for interstitial Cu (+), 2.84 eV for Se on Ag (3+), 3.16 eV for Se on Cu (3+), 1.06 eV for Se on Cu (+), 1.15 eV for Se on Ag (+), 2.94 eV for Ta on Ag (2+), 2.97 eV for Ta on Cu (2+), 4.65 eV for interstitial Ta (3+), 6.58 eV for interstitial Ta (4+, spin 1/2), 8.86 eV for interstitial Ta (5+), 3.76 eV for the Se vacancy (2+), 10.50 eV for Ta on Se (5+), 8.80 eV for Ta on Se (4+, spin 1/2), 4.60 eV for interstitial Ta (2+, spin 1/2), 7.65 eV for Ta on Se (3+, spin 1), 2.72 eV for Ag on Se (+), 3.03 eV for Ta on Ag (+, spin 1/2), 3.04 eV for Ta on Cu (+, spin 1/2), 3.26 eV for the Se vacancy (+, spin 1/2), 3.48 eV for Cu on Se (+), 7.20 eV for Ta on Se (2+, spin 1/2) and 7.64 eV for Ta on Se (+, spin 1). Where a defect costs more at a greater charge, by these energies it never takes that charge with the Fermi level in the gap. Interstitial Ag (+) has 3 Se at 2.69 to 2.75 Å, 2 Cu at 2.77 Å, 1 Ag at 2.80 Å and 1 Ta at 3.15 Å.", "n-type limit: 0.92 eV, counted from the conduction-band bottom into the gap. With the Fermi level there, the Cu vacancy (−) costs nothing. This is in the growth that favours n-type doping most, with chemical potentials, counted from the elements at 0 K, of 0.00 eV for Ag, −0.31 eV for Cu, −2.11 eV for Ta and −0.37 eV for Se, in equilibrium with elemental Ag, solid Ag₂Se from the Materials Project, solid CuTaSe₃ (structure by analogy) and solid Cu₃TaSe₄ from the Materials Project. The limit depends on how stable solid CuTaSe₃ really is, for which only a predicted structure was used.", "In that growth, with the Fermi level at the conduction-band bottom, the formation energies, in the order in which the acceptors would pin it, are −0.92 eV for the Cu vacancy (−), −0.85 eV for the Ag vacancy (−), 0.75 eV for Ag on Ta (3−, spin 1/2), 0.85 eV for Cu on Ta (3−, spin 1/2), 1.25 eV for Ag on Ta (4−), 1.40 eV for Cu on Ta (4−), 1.41 eV for the Ta vacancy (4−, spin 1/2), 2.05 eV for the Ta vacancy (5−), 2.22 eV for Se on Ta (4−, spin 1/2), 3.07 eV for Se on Ta (5−), 2.27 eV for Se on Ta (3−), 5.28 eV for Se on Ta (6−, spin 1/2), 1.94 eV for interstitial Se (2−), 1.98 eV for Se on Ta (2−, spin 1/2), 7.04 eV for Se on Ta (7−), 2.80 eV for the Se vacancy (2−), 4.64 eV for Ag on Se (3−), 4.85 eV for Cu on Se (3−), 3.64 eV for Ag on Se (2−, spin 1/2), 3.98 eV for Cu on Se (2−, spin 1/2), 2.09 eV for interstitial Se (−, spin 1/2), 2.20 eV for Se on Ta (−), 2.58 eV for the Se vacancy (−, spin 1/2), 2.93 eV for Ag on Se (−), 8.85 eV for Ta on Se (3−, spin 1), 3.38 eV for Cu on Se (−), 7.79 eV for Ta on Se (2−, spin 1/2) and 7.07 eV for Ta on Se (−, spin 1). Where a defect costs more at a greater charge, by these energies it never takes that charge with the Fermi level in the gap. Around the Cu vacancy (−), its 4 nearest Se (at first 2.42 Å away) move about 0.05 Å inwards, and its 2 nearest Ta (at first 2.83 Å away) move by under 0.05 Å on average.", "Se on Ag (2+), Se on Cu (2+), Se on Ta (+), Ag on Se (3+), Ag on Se (2+), Cu on Se (3+), Cu on Se (2+), Ta on Se (7+), Ta on Se (6+), Ta on Ag (4+), Ta on Ag (3+), Ta on Cu (4+) and Ta on Cu (3+) are left out, since each doesn't hold that charge here, and takes electrons from the valence band or from distant atoms. Ta on Se (4−) is left out, since it doesn't hold that charge here, and gives electrons to the conduction band or to distant atoms. Whether a defect holds a charge was tested only in PBEsol or r²SCAN, so a state that is left out might be held with the Fermi level between r²SCAN's band edge and HSE06's. The p-type limit lies beyond r²SCAN's own band edge, so such a state could pin the Fermi level sooner. Ag on Cu and Cu on Ag weren't calculated, being neutral at the ions' usual charges. But such an added ion may take another charge, so a limit may be too hopeful. A hole or an electron in a wide orbital that is made of a band's own states is taken to move with that band's edge from r²SCAN to HSE06. The formation energies above include that change, which is 1.71 eV for interstitial Ta (5+), 0.43 eV for interstitial Ta (4+, spin 1/2), 0.85 eV for Ta on Se (5+), 0.43 eV for Ta on Se (4+, spin 1/2), 0.41 eV for Ag on Se (3−), 0.21 eV for Ag on Se (2−, spin 1/2) and 0.41 eV for Ta on Se (3−, spin 1)."]}, "run_times": {"this_property": ["Our DFT code, r²SCAN single point, 2 runs (8 atoms): 6 s (48 k-points) and 15 s (192 k-points) on 4 vCPUs (AMD EPYC).", "Our DFT code, r²SCAN single point with band energies, 2 runs (8 atoms, 48 k-points): 6 s (bands at 13 k-points) and 16 s (bands at 41 k-points) on 4 vCPUs (AMD EPYC).", "Our DFT code, HSE06 single point with band energies (8 atoms, 54 k-points, bands at 8 k-points): 92 s on 16 vCPUs (Intel Xeon).", "Our DFT code, r²SCAN single point with band energies (8 atoms, 5×5×5 k-mesh, bands at 4 k-points): 7 s on 4 vCPUs (AMD EPYC).", "Our DFT code, r²SCAN DFPT Γ-point phonons, permittivity and Born charges with their ground state (8 atoms, 5×5×5 k-mesh, further k-points of its own for the field's response): 52 s on 16 vCPUs (Intel Xeon).", "pydefect, finite-size charge corrections, 162 runs: 1 to 4 s each on 4 vCPUs, summing to 6.0 min.", "Its runs, timed or not, include those on the perfect crystal, and any on an element, but not those behind its hull of competing phases."]}}